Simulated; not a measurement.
{"formula": "Y4Pd12In", "space_group": "Im-3m", "property": "optical response and colour of a metal", "method": {"name": "r²SCAN", "program": "dft", "known_error": "In our tests on 21 metals, its reflectance near 633 nm missed the measured one by 4 percentage points in the median, but by 19 to 28 in copper, TiN and AuAl₂, and in an earlier test by 38 in VN."}, "notes": ["The spectrum is that of independent particles, without local fields or spin–orbit coupling. The free electrons' damping isn't calculated, but taken as 0.1 eV. The transitions between bands are smeared by 0.1 eV, and their lifetimes, which would smooth peaks and dips, are left out.", "A reflectance is a flat surface's at normal incidence, and the colour is that of its mirror reflection in daylight. They and ε are means over polarisations. The film is free-standing and has that mean ε, and the sunlight is AM1.5G. The sphere is far smaller than the wavelength, and a value for a range is a mean over photon energy.", "The lowest plasmon is taken as the first energy at which ε₁ rises through zero with an ε₂ under 2, or under 5 if that zero is sharp. The strongest peak of energy loss can lie far higher. Over 8 eV ε₁ often grazes zero, so the plasmon can be many eV wide, and another zero could have counted. Its energy hasn't been tested against measurement."], "structure": {"cell": {"a": 8.494}, "sites": [["Y", "8c", 0.25, 0.25, 0.25], ["Pd", "12d", 0.25, 0, 0.5], ["Pd", "12e", 0.3008, 0, 0], ["In", "2a", 0, 0, 0]], "relaxed_in": "r²SCAN", "starting_structure": "a calculated one from the Alexandria database"}, "values": {"unscreened_plasma_energy_of_free_electrons_eV": 3.07, "lowest_plasmon_eV": 9.89, "interband_onset_eV": null, "reflectance_percent": {"450 nm": 53, "550 nm": 56, "633 nm": 58, "650 nm": 57}, "permittivity_at_633_nm": {"ε1": 2.0, "ε2": 28}, "interband_ε2": {"0.5 eV": 22, "0.75 eV": 31, "1 eV": 44, "1.25 eV": 33, "1.5 eV": 24, "2 eV": 27, "3 eV": 15, "5 eV": 6.1}, "colour_CIELAB": {"L*": 80, "a*": 1, "b*": 3, "C*": 3}, "sunlight_absorbed_by_an_opaque_piece_percent": 44, "daylight_through_a_10_nm_film_percent": 20, "absorption_of_a_small_sphere_in_water_um2_per_um3": {"400 to 700 nm": 14, "700 to 1350 nm": 4.3}, "mean_interband_ε2_from_800_to_2500_nm": 32}, "ground_state": {"method": "r²SCAN", "program": "dft", "energy_above_hull_meV_per_atom": 23, "magnetic_order": "none"}, "notes_on_the_results": {"notes": ["The mean ε₁ first rises through zero at 0.51 eV, but with an ε₂ of 28 that is too damped to count as a plasmon. The lowest zero that is sharp, or has little loss, is the plasmon at 9.89 eV.", "Up to 8 eV, the mean ε₂ of the transitions between bands has a local peak of 46 at 1.0 eV. It is already over 1 at 0.3 eV, the lowest energy that is looked at, so no onset is given. A clear window, in which it stays under 1 just above the plasmon, is looked for only where the plasmon lies under 5 eV.", "The absorption of a small sphere of it in water has no strong, clear peak between 0.5 and 5 eV, but rises to 87 μm² per μm³ by 5 eV. The sphere's plasmon needs ε₁ near −3.5 and a small ε₂."]}, "run_times": {"this_property": ["r²SCAN single point with independent-particle optics (17 atoms, 6×6×6 k-mesh, 307 bands, k·p interpolation between the k-points): 2.2 min on 4 vCPUs (Intel Xeon)."]}}